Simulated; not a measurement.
{"formula": "RuSe2", "space_group": "Pa-3", "property": "an insulator's quasiparticle gap, as photoemission measures it", "method": {"name": "G₀W₀, starting from the crystal as relaxed in r²SCAN", "program": "dft", "settings": {"start": "HSE06"}, "as_run": ["G₀W₀ from HSE06, by the DFT code, on the structure that r²SCAN relaxed in the DFT code, with the screening's full dependence on frequency and without spin–orbit coupling or phonons."], "by_quantity": ["band gap, least direct gap: G₀W₀ from HSE06"], "in_general": "One step of many-body perturbation theory corrects a starting functional's band edges for screened exchange and correlation. Excitons, phonons and spin–orbit coupling, which usually lower absorption edges, are left out. Started from r²SCAN it averaged 0.1 eV above 24 simple solids' measured gaps, and started from HSE06 0.3, scattering by 0.2. Those tests extrapolated the basis, where this calculation takes the DFT code's correction for it, and their errors needn't hold where compact d or f levels form a band edge. The DFT code calculates the quasiparticle levels. Our own scripts extrapolate them in k-points, apply the DFT code's correction for the incomplete basis, interpolate the corrections onto the crystal's denser bands, and for heavy atoms may estimate spin–orbit coupling from its effect in r²SCAN."}, "notes": ["G₀W₀ from HSE06, by the DFT code, on the structure that r²SCAN relaxed in the DFT code, with the screening's full dependence on frequency and without spin–orbit coupling or phonons."], "caution": "Some of these results are doubtful; see the notes after them.", "structure": {"cell": {"a": 5.971}, "sites": [["Ru", "4a", 0, 0, 0], ["Se", "8c", 0.3803, 0.3803, 0.3803]], "relaxed_in": "r²SCAN", "starting_structure": "a measured one from the Crystallography Open Database"}, "values": {"band_gap_by_G₀W₀_from_HSE06_in_eV": 1.06, "least_direct_gap_by_G₀W₀_from_HSE06_in_eV": 1.24, "excess_of_the_least_direct_gap_over_the_band_gap_by_G₀W₀_from_HSE06_in_eV": 0.18}, "notes_on_the_results": {"notes": ["Band gap by G₀W₀: 1.06 eV, indirect, from a point near k = (0.41, 0, 0) to Γ. The least direct gap is 1.24 eV, at Γ. Here k is in the reciprocal axes of the conventional cell.", "In HSE06, G₀W₀'s two edge states lie 1.26 eV apart. With bare exact exchange in place of HSE06's exchange and correlation they would lie 6.7 eV apart, so screening takes back 5.7 eV. The quasiparticles' weights Z are 0.76 at the top and 0.81 at the bottom.", "Convergence: 64 k-points, with the screening and the empty bands cut off at 100 eV, give an unconverged 0.60 eV between the final edge states. Extrapolating the mesh, from 32 and 64 points, changes that by 0.00 eV. The DFT code's own correction for the incomplete basis, taken from two further runs on that finer mesh, one without it and one with it and with the program's own choice of bands and screening cutoff, changes those states' separation by +0.45 eV. An edge lies between the mesh's points, where the correction is interpolated. The numerical error is about ±0.25 eV, mostly from the basis. That error's share from the basis isn't measured for this crystal, but is taken as 40% of the correction, and at least 0.25 eV.", "The compact d levels of Ru converge very slowly with the basis in GW, so where they form a band edge, the gap rests on the DFT code's correction for that basis, and may be off by a few tenths of an eV. But its accuracy isn't established for Ru, where the error may be larger. Spin–orbit coupling changes r²SCAN's gap by under 0.02 eV."], "on_the_method": {"caveats": ["The compact d levels of Ru converge very slowly with the basis in GW, so where they form a band edge, the gap rests on the DFT code's correction for that basis, and may be off by a few tenths of an eV. But its accuracy isn't established for Ru, where the error may be larger.", "An edge lies between the mesh's points, where the correction is interpolated. The numerical error is about ±0.25 eV, mostly from the basis. That error's share from the basis isn't measured for this crystal, but is taken as 40% of the correction, and at least 0.25 eV."], "uncertainty_of_the_calculation": {"band gap": "0.25 eV"}}}, "run_times": {"this_calculation": ["G₀W₀@HSE06 quasiparticle energies with their ground state, 2 runs (12 atoms, 579 bands, 100 eV screening cutoff): 47 s (4×4×4 k-mesh) and 69 s (32 k-points) on 16 vCPUs.", "G₀W₀@HSE06 quasiparticle energies without the basis correction, with their ground state (12 atoms, 4×4×4 k-mesh, 579 bands, 100 eV screening cutoff): 51 s on 16 vCPUs (AMD EPYC).", "G₀W₀@HSE06 quasiparticle energies with the basis correction, with their ground state (12 atoms, 4×4×4 k-mesh, 399 bands, 100 eV screening cutoff): 56 s on 16 vCPUs (AMD EPYC).", "r²SCAN single point with band energies, 2 runs (12 atoms, 108 k-points): 4 s (bands at 2 k-points) and 8 s (bands at 7 k-points) on 4 vCPUs.", "r²SCAN+SOC single point with band energies (12 atoms, 5×5×5 k-mesh, with a search for the band edges over many further k-points): 9 s on 16 vCPUs (AMD EPYC).", "Together these used 63 vCPU-minutes."]}}